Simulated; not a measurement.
{"formula": "UO2Br", "space_group": "Cmcm", "property": "phonon spectrum", "method": {"name": "harmonic phonons by finite displacements in r²SCAN+rVV10", "program": "Our DFT code for the forces and phonopy 4.13 for the interpolation, with our own scripts for the force constants and sums", "known_error": "In our tests of r²SCAN, 11 of 136 crystals with a measured structure had an imaginary mode, and in 7 crystals whose lowest mode was at 20i to 73i cm⁻¹, VASP's lay within 9 cm⁻¹ of it."}, "notes": ["The force constants are from frozen waves at 8 distinct wavevectors, on a superlattice that is at least 8 Å across. One further wave was calculated apart, and the interpolation doesn't use it.", "Its magnetic state has less symmetry than its space group, as has any distortion that comes with it, which can split modes, and where it makes two kinds of one named point, the softer is listed.", "The LO–TO splitting is from Born charges and ε∞ found by perturbation theory in our DFT code with PBEsol+U, on the crystal as relaxed in PBEsol+U, with a U of 4 eV on uranium, so the longitudinal modes and the highest frequency are less sure than the rest.", "The optical frequencies at Γ are without the shift of the longitudinal modes.", "A negative frequency is an imaginary one.", "Wavevectors q are in the reciprocal axes of the conventional cell. After ≡ comes the shortest equivalent one.", "The vibrations are calculated without spin–orbit coupling, which can shift them with such heavy atoms.", "The remaining notes are on the crystal's structure and ground state.", "A partly filled 5f shell has several states in r²SCAN, and a calculation can end in one that is up to 0.1 eV per atom above the lowest, with another gap and another ranking of the magnetic orders.", "The ground state's moments on uranium are the spins alone, without the orbital moments that spin–orbit coupling brings. The real moments on uranium, and their order, may be quite different, or they may vanish.", "r²SCAN puts the filled 5f levels of uranium too high and the empty ones too low, so the real gap may be much wider than r²SCAN's, as it was by 1.5 to 2 eV in our tests of three dioxides.", "With spin–orbit coupling a gap in r²SCAN+rVV10 is usually too narrow, so it needn't be nearer the real one than the gap without.", "r²SCAN+rVV10 can choose the wrong magnetic order, or give one to a crystal that really has none."], "caution": "Some of these results are doubtful; see the notes after them.", "values": {"has_imaginary_modes": null, "highest_frequency_cm-1": 780, "optical_frequencies_at_gamma_cm-1": [43, 56, 64, 69, 90, 102, 116, 143, 164, 174, 217, 224, 226, 245, 264, 373, 450, 452, 477, 499, 600], "highest_longitudinal_frequency_at_gamma_cm-1": 776, "frequencies_at_zone_boundary_cm-1": {"q = (1, 0, 0) ≡ (0, 1, 0)": [16, 18, 24, 35, 60, 62, 63, 97, 98, 113, 164, 170, 171, 221, 224, 226, 245, 264, 377, 450, 452, 477, 577, 600], "q = (0, 0, 1/2)": [20, 24, 52, 53, 62, 65, 102, 106, 138, 146, 167, 168, 212, 213, 219, 222, 262, 264, 338, 355, 451, 451, 653, 685], "q = (1, 0, 1/2) ≡ (0, 1, 1/2)": [20, 24, 52, 54, 62, 65, 102, 103, 137, 148, 167, 167, 212, 213, 219, 222, 262, 264, 337, 354, 451, 451, 653, 685], "q = (1/2, 1/2, 0)": [32, 50, 54, 57, 62, 73, 99, 108, 125, 137, 159, 182, 191, 206, 206, 213, 224, 250, 338, 374, 473, 598, 711, 763], "q = (1/2, 1/2, 1/2)": [36, 57, 57, 60, 82, 86, 96, 97, 139, 146, 192, 192, 194, 202, 237, 239, 301, 303, 313, 333, 391, 432, 733, 753]}, "dispersion_cm-1": {"(ζ, 0, 0)": {"ζ = 0": [0, 0, 0, 43, 56, 64, 69, 90, 102, 116, 143, 164, 174, 217, 224, 226, 245, 279, 373, 450, 477, 499, 600, 776], "ζ = 1/4*": [29, 33, 50, 58, 72, 90, 103, 116, 117, 139, 150, 172, 192, 207, 209, 215, 218, 277, 311, 377, 475, 599, 657, 779], "ζ = 1/2*": [33, 50, 51, 58, 62, 73, 99, 108, 125, 137, 159, 182, 191, 206, 206, 212, 224, 249, 338, 374, 473, 598, 711, 763], "ζ = 3/4*": [30, 37, 55, 58, 67, 96, 101, 113, 129, 142, 158, 167, 194, 203, 206, 215, 218, 289, 311, 377, 473, 599, 686, 727], "ζ = 1": [16, 18, 24, 35, 60, 62, 63, 97, 98, 113, 164, 170, 171, 221, 224, 226, 245, 264, 377, 450, 452, 477, 577, 600]}, "(0, ζ, 0)": {"ζ = 0": [0, 0, 0, 43, 56, 64, 69, 90, 102, 116, 160, 164, 174, 223, 224, 226, 245, 264, 377, 450, 452, 477, 561, 600], "ζ = 1/4*": [5, 6, 9, 42, 57, 64, 68, 91, 102, 116, 161, 164, 174, 223, 224, 226, 245, 264, 377, 450, 452, 477, 563, 600], "ζ = 1/2*": [10, 12, 16, 39, 58, 63, 65, 93, 101, 115, 164, 164, 174, 222, 224, 226, 245, 264, 377, 450, 452, 477, 569, 600], "ζ = 3/4*": [14, 16, 22, 36, 59, 63, 63, 95, 99, 114, 164, 167, 172, 221, 224, 226, 245, 264, 377, 450, 452, 477, 574, 600], "ζ = 1": [16, 18, 24, 35, 60, 62, 63, 97, 98, 113, 164, 170, 171, 221, 224, 226, 245, 264, 377, 450, 452, 477, 577, 600]}, "(0, 0, ζ)": {"ζ = 0": [0, 0, 0, 43, 56, 64, 69, 102, 102, 116, 145, 164, 174, 217, 226, 233, 245, 264, 450, 452, 477, 487, 600, 635], "ζ = 1/8*": [-26, 16, 41, 46, 55, 66, 77, 102, 108, 131, 144, 168, 171, 215, 229, 233, 244, 261, 441, 450, 451, 460, 619, 663], "ζ = 1/4*": [-25, 33, 50, 55, 57, 70, 90, 102, 124, 144, 153, 163, 180, 213, 224, 242, 250, 253, 387, 413, 450, 451, 641, 689], "ζ = 3/8*": [4, 42, 49, 52, 55, 70, 99, 105, 134, 149, 159, 166, 199, 212, 216, 239, 255, 260, 349, 373, 451, 451, 650, 690], "ζ = 1/2": [20, 24, 52, 53, 62, 65, 102, 106, 138, 146, 167, 168, 212, 213, 219, 222, 262, 264, 338, 355, 451, 451, 653, 685]}}, "density_of_states": {"bin_width_cm-1": 40, "percent_of_modes": [4, 14, 13, 12, 10, 13, 5, 5, 4, 2, 1, 4, 1, 1, 1, 0, 1, 3, 2, 1], "percent_imaginary": 1.1}, "mean_frequency_cm-1": null, "zero_point_energy_meV_per_atom": null, "vibrational_entropy_J_per_K_mol_atoms": null, "isochoric_heat_capacity_J_per_K_mol_atoms": null}, "structure": {"cell": {"a": 4.114, "b": 20.158, "c": 4.001}, "sites": [["U", "4c", 0, 0.078, 0.25], ["O", "4c", 0, 0.5778, 0.25], ["O", "4c", 0, 0.9641, 0.25], ["Br", "4c", 0, 0.8143, 0.25]], "relaxed_in": "r²SCAN+rVV10", "starting_structure": "a measured one from the Crystallography Open Database"}, "ground_state": {"method": "r²SCAN+rVV10", "program": "our DFT code", "energy_above_hull_meV_per_atom": 0, "magnetic_order": "antiferromagnetic"}, "notes_on_the_results": {"notes": ["It isn't settled whether any mode is imaginary. Although no mode is imaginary at the wavevectors that were calculated, the interpolation makes 1.1% of the modes between them imaginary, down to 41i cm⁻¹. Calculated directly at q = (0, 1/2, 1/4), where it gave 40i, the lowest mode is 33 cm⁻¹. At its other dips, calculated directly, the lowest mode is 33 cm⁻¹ at q = (1/4, 1/2, 1/8). The interpolation dips at q = (1/4, 1/2, 3/8) and q = (1/4, 1/4, 3/8) too, where there is no direct result.", "The zone's boundary is listed only where a wave doubles the cell. The softest mode there has 77% of its kinetic energy on U, 13% on Br and 11% on O, and moves the atoms mostly along a.", "The sums over the modes don't count as values, since they need every mode to be real, which is in doubt. With every imaginary mode, which is 1.1% of all, taken as a real one of the same size, the sums over the zone give a mean frequency of 233 cm⁻¹, a zero-point energy of 43.3 meV per atom, and at 298 K an entropy of 32.3 and a heat capacity of 21.7 J/(K·mol of atoms).", "The forces are those of its calculated antiferromagnetic order at 0 K.", "The dispersion's lines are in the reciprocal axes of the conventional cell, and run from Γ up to the wave that doubles the primitive cell. A point with * is interpolated, which is least sure for the lowest branches, and can make a real mode imaginary. At ζ = 0 the longitudinal modes have their shift for that direction. On a superlattice under 10 Å across, a low mode with * can be off by half or more, as one was in our test of HfVGe. The moments make some equivalent directions unlike. Each line is only one of those, and its indices don't say which. Here the interpolation may well make the lowest modes too soft.", "The remaining notes are on the crystal's structure and ground state.", "In its magnetic order, a distortion shifts atoms by up to 0.06 Å, which is averaged out in the structure that is given."]}, "run_times": {"this_property": ["Our DFT code, r²SCAN+rVV10 single point, 135 runs (spin-polarised): from 2.8 min (16 atoms, 96 k-points) to 3.7 h (128 atoms, 12 k-points) on 16 vCPUs (AMD EPYC), summing to 68 h.", "Our DFT code, PBEsol+U single point, 4 runs (16 atoms, spin-polarised): from 24 s (18 k-points, light settings) to 97 s (32 k-points) on 4 vCPUs (AMD EPYC), summing to 3.6 min.", "Our DFT code, PBEsol+U search for the lowest filling of the orbitals, 2 runs (16 atoms, 8 k-points, spin-polarised, light settings): 33 to 43 s each on 4 vCPUs (AMD EPYC).", "Our DFT code, PBEsol+U relaxation, 2 runs (16 atoms, spin-polarised): 2.5 min (120 k-points, 2 steps) and 6.5 min (32 k-points, 24 steps) on 16 vCPUs (AMD EPYC).", "Our DFT code, PBEsol+U single point with band energies, 3 runs (16 atoms, 120 k-points, spin-polarised): from 41 s (bands at 30 k-points) to 57 s (bands at 135 k-points) on 16 vCPUs (AMD EPYC), summing to 2.3 min.", "Our DFT code, PBEsol+U DFPT permittivity and Born charges with their ground state (16 atoms, 50 k-points, 256-point k-mesh for the field's response in a reduced basis, spin-polarised): 4.8 min on 32 vCPUs (AMD EPYC).", "phonopy, phonon spectrum and thermal properties from given force constants (8 atoms): 3 s on 4 vCPUs (AMD EPYC).", "phonopy, phonon density of states from given force constants (8 atoms): 2 s on 4 vCPUs (AMD EPYC).", "phonopy, phonon dispersion from given force constants (8 atoms): 1 s on 4 vCPUs (AMD EPYC).", "Together these used 1091 vCPU-hours."]}}